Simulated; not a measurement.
{"fragment": "CH3C(C)CH3", "formula": "C4H6", "face": "Mo₅Si₃(110)", "about": "Part of a network of reactions for the thermal atomic layer deposition of Mo5Si3 on itself. The slab was cut from the crystal at rev-vdW-DF2's lattice (a = 9.661, c = 4.905 Å), and is 6.8 Å thick, with its lowest 39% of atoms held and Si outermost. In rev-vdW-DF2 it had the lowest surface energy of 18 endings of 3 low-index faces that aren't polar, each in its smallest cell, at chemical potentials midway between those of the film's equilibria with its two neighbouring solids. In rev-vdW-DF2's tests of this slab with Cl, CO and an adatom, a finer k-mesh than the energies' moved an energy of adsorption by up to 0.01 eV (0.7%), a wider cell (where the site was the same) by 0.010 eV (0.5%), and more held layers by 0.11 eV (5.8%), where the percentages are of those energies' mean size.", "method": "Plane-wave PAW DFT. rev-vdW-DF2 made the structures and vibrations, from starts that learned potentials proposed, and r²SCAN+rVV10, optB88-vdW and RPBE are single points on those structures. optB88-vdW is close kin to rev-vdW-DF2, so their agreement shows little, and RPBE has no dispersion, so it binds large fragments too weakly. A star marks what is adsorbed. Each fragment is alone in its cell on a clean face, where a film that grows is crowded and rough. Energies are electronic, with no zero-point energy unless they say so. The slab is Mo30Si24, with its lowest 21 atoms held, in a cell of 1.01 nm² by 25 Å, with a dipole correction. Its k-mesh is 2×2 shifted for structures and 3×3 for energies, which are extrapolated from a Gaussian smearing of 0.2 eV. Each energy had a search for lower electronic states. rev-vdW-DF2's also tested for a magnet, and the other methods have spin only where it found one. Free molecules and solids were relaxed in rev-vdW-DF2 too, in cells and meshes of their own, and each method has one cutoff for them and the slab. Atoms count as bonded within 1.22 times the sum of their covalent radii plus 0.1 Å, and hollows of different stacking aren't told apart. Wavenumbers are with the slab held still, so by the reduced mass the stretch of a bond to one of its atoms is too low, by up to about half where that atom is much the lighter.", "search": "The learned potential PET-MAD relaxed 112 starts, which were made by docking it at random sites. It then tried 64 changes to the lowest. Another learned potential relaxed 144 more starts. DFT relaxed 5 of the proposed structures.", "known_errors": ["Against 9 binding energies of H, O and small molecules on Ru, Rh and Ir, derived from measurements, the mean absolute error was 0.33 eV (29% of the mean size) in rev-vdW-DF2, 0.49 (43%) in r²SCAN+rVV10, 0.33 (29%) in optB88-vdW and 0.29 (25%) in RPBE. In rev-vdW-DF2, all of them were too strong. RPBE's error is mostly that of NH₃ and two alkanes, which it binds too weakly or not at all. In rev-vdW-DF2, 7 differences between them of over 0.2 eV (0.61 on average) were 25% off, and 100% had the right sign. So rev-vdW-DF2 missed our pass mark (0.2 eV and 25%, with differences under 50% off and 85% right in sign). Trends between faces are barely tested. No measured case had a halogen, a precursor or a large ligand, or was on Mo or a compound.", "A random 75 early fragments were searched again, about three times as hard and from another seed. In rev-vdW-DF2 that found a state over 0.1 eV lower (3% of a mean formation energy) in 6 of them, by at most 0.8 eV. The larger ones among them had had about 50 to 65 starts on PET-MAD, where later ones have 112."], "formation_energy_eV": {"reaction": "4 CH4(g) → CH3C(C)CH3* + 5 H2(g)", "rev-vdW-DF2": 2.88, "r²SCAN+rVV10": 3.23, "optB88-vdW": 2.85, "RPBE": 4.18, "range": "1.33 eV, 40% of their mean size (0.38 eV without RPBE)", "signs": "agree"}, "in_rev-vdW-DF2": {"bonded": "C to 1 Mo and 2 Si; C to 1 Mo", "bonds_to_the_slab_Å": {"C1–Si(s)": [1.87, 1.87], "C1–Mo(s)": [2.32], "C2–Mo(s)": [2.59]}, "own_bonds_Å": {"C1–C2": 1.4, "C2–C3": 1.51, "C2–C7": 1.51}, "bader_charge_e": -1.52, "bader_charges_e": {"C1": -1.56, "C2": -0.06, "C3": 0.02, "C7": 0.03}, "work_function_eV": {"clean": 4.92, "with_it": 4.42}, "d_band_centre_of_the_bonded_atoms_when_clean_eV": -0.32, "largest_move_of_a_slab_atom_Å": 0.1, "wavenumbers_cm-1": "94 96 163 237 244 256 299 331 414 530 661 837 918 961 1027 1052 1176 1345 1354 1382 1406 1419 1428 1458 2900 2905 2971 2973 3011 3012", "poses_and_their_eV_above_it_on_the_structures_mesh": [["C to 1 Mo and 2 Si; C to 1 Mo", 0.0], ["C to 2 Mo and 1 Si", 0.02], ["C to 2 Mo; C to 1 Mo", 0.2]], "structure_Å": "C1 0.00 0.00 1.00; C2 0.85 0.91 1.65; C3 0.27 2.16 2.28; H4 1.01 2.98 2.29; H5 0.02 1.93 3.33; H6 -0.64 2.51 1.78; C7 2.13 0.44 2.28; H8 2.55 -0.45 1.78; H9 2.90 1.23 2.29; H10 1.92 0.17 3.33; Mo(s) 0.86 0.93 -0.94; Si(s) 0.32 -1.54 0.00; Si(s) -1.56 0.20 0.00"}, "run_times": ["a search for a fragment's poses with the learned potential PET-MAD (64 atoms): 519 s on 16 vCPUs (AMD EPYC).", "relaxations with a learned potential, and not DFT (64 atoms): 23 s on one shared H100.", "rev-vdW-DF2 relaxation of a slab, 6 runs (54 to 64 atoms): 20 to 514 s each on 16 vCPUs (AMD EPYC, Intel Xeon).", "rev-vdW-DF2 single point on a slab, with a search for lower electronic states, 4 runs (54 to 64 atoms): 17 to 249 s each on 16 vCPUs (AMD EPYC, Intel Xeon).", "r²SCAN+rVV10 single point on a slab, with a search for lower electronic states, 2 runs (54 to 64 atoms): 51 to 108 s each on 16 vCPUs (AMD EPYC).", "optB88-vdW single point on a slab, with a search for lower electronic states, 2 runs (54 to 64 atoms): 41 to 46 s each on 16 vCPUs (AMD EPYC, Intel Xeon).", "RPBE single point on a slab, with a search for lower electronic states, 2 runs (54 to 64 atoms): 41 to 46 s each on 16 vCPUs (AMD EPYC, Intel Xeon).", "rev-vdW-DF2 force constants of an adsorbate by finite differences in the DFT code, 2 runs (64 atoms): 398 to 697 s each on 16 vCPUs (Intel Xeon)."]}